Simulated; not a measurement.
{"material": "amorphous Al₀.₉Ba₀.₁O₁.₄₅ on monolayer MoSe₂", "family": "amorphous insulators on monolayer channels", "design": {"channel": "MoSe2", "host": "Al", "guest": "Ba", "share": 0.1, "nitrogen": 0}, "what": "one periodic stack of amorphous Al₀.₉Ba₀.₁O₁.₄₅ and monolayer MoSe₂, with two interfaces", "formula": "Al52Ba6Mo12H8O88Se24", "method": "A stack is periodic, with one perfect trigonal prismatic sheet of 12 formula units between the two faces of a film of the insulator. The film was melted and quenched alone by the learned potential PET-MAD, with every mass set to 25 u, and four hydrogens on each face, which extra anions balance (two H₂O in an oxide). Restraints kept it within 21 Å, the anions apart, and each hydrogen on an anion near its face. That potential, with D3's dispersion, laid the sheet on the film and set the stack's height. Then r²SCAN+rVV10 relaxed its atoms for up to about eight steps at Γ, and r²SCAN at one other k-point lined up the sheet and the film's middle by the potentials at their atoms. The insulator's edges are medians over 6 cells of the glass alone, which PET-MAD quenched and r²SCAN relaxed. They are from PBE0 with 1/ε∞ of exact exchange, in one snapshot of PET-MAD's zero-point and 300 K vibrations. The sheet is cut from the 2H crystal, as r²SCAN+rVV10 relaxes that. Its edges are the free sheet's in HSE06, each moved as spin–orbit coupling moves r²SCAN's. The code is our DFT code, but for the crystal, the spin–orbit shifts and the glass's ε∞, which are VASP's.", "check_against_measurements": {"summary": "This method failed its check, against 20 barriers for holes by photoemission on MoS₂ and WS₂ of one or more layers. A change of insulator was 1.31 eV off (root mean square), where 0.5 was allowed and predicting no change gives 1.28. The values were 1.0 eV off, and the worst, one each of TiO₂ and ZnO, 2.5 eV. Three changes of channel on silica were 0.95 eV off, against 0.57. Six conduction edges by internal photoemission were from 0.4 eV too low to 1.4 eV too high. These figures are from before hydrogen was tethered to the anions in the melt. The channel's gap, which the barrier for electrons subtracts, is unchecked, as are the density, the permittivity and the bonds.", "properties": {}}, "caveats": ["The barriers rest on the dipoles of the film's faces, which the potential and the assumed amount of hydrogen set, and the standard errors leave that out. The potential feels no long-range field, and nothing keeps a film unpolarised. So a stack's barriers are for the film's middle, between faces whose own can differ by 2 eV. An insulator that is grown on a sheet may meet it quite differently, and its screening of the sheet's gap isn't included.", "A stack has a gap if r²SCAN gives it over 0.3 eV at its one k-point. The others are averaged in, and the mean is unsound if they are the majority.", "By our own rule, a cell is partly crystallised if its cations' strongest Bragg peak is over half a perfect crystal's. Glassy ones have 0.15 to 0.4 of it, and some lie between.", "The hybrid's gaps of these glasses can miss those of real films by about 2 eV either way. Silica's is 9.9 eV against a measured 8.9 (Afanas'ev and Stesmans, 2000).", "The quick quench leaves defects in some films, such as molecules of water, or silicon with under four anions."], "this_stack": {"electron_barrier_ev": 2.6, "hole_barrier_ev": 2.782, "r2scan_gap_at_one_k_point_ev": 1.92}, "mean_of_all_stacks": {"electron_barrier_ev": 2.26, "hole_barrier_ev": 3.121, "percent_with_a_gap": 100.0}, "partly_crystallised": false, "strongest_bragg_peak_of_the_cations": 0.257, "closest_pair_across_without_hydrogen": {"atoms": "Se–O", "angstrom": 2.91}, "hydrogens_on_no_anion": 0, "oxygens_with_two_or_more_hydrogens": 0, "quench_ps": 14.7, "structure_from_learned_potential": {"lattice_angstrom": [[11.46, 0.0, 0.0], [-5.73, 9.924, 0.0], [0.0, 0.0, 27.336]], "sites_fractional": [["Mo", 0.1681, 0.6531, 0.048], ["Se", 0.8359, 0.3219, 0.987], ["Se", 0.8342, 0.3192, 0.1081], ["Mo", 0.3338, 0.986, 0.0467], ["Se", 0.0025, 0.6538, 0.9874], ["Se", 0.0025, 0.6545, 0.1087], ["Mo", 0.1689, 0.1531, 0.0474], ["Se", 0.8358, 0.82, 0.988], ["Se", 0.8351, 0.8208, 0.1086], ["Mo", 0.3334, 0.4861, 0.0484], ["Se", 0.0015, 0.1538, 0.987], ["Se", 0.0016, 0.1534, 0.1073], ["Mo", 0.501, 0.8204, 0.0478], ["Se", 0.1685, 0.4876, 0.987], ["Se", 0.1672, 0.4865, 0.1089], ["Mo", 0.4995, 0.3186, 0.0477], ["Se", 0.1669, 0.9861, 0.9866], ["Se", 0.1695, 0.9877, 0.1079], ["Mo", 0.6691, 0.6539, 0.0487], ["Se", 0.3342, 0.3207, 0.987], ["Se", 0.3343, 0.3192, 0.1087], ["Mo", 0.8347, 0.9863, 0.0475], ["Se", 0.5007, 0.6526, 0.9887], ["Se", 0.5016, 0.654, 0.1088], ["Mo", 0.668, 0.1546, 0.047], ["Se", 0.3343, 0.8184, 0.9866], ["Se", 0.335, 0.8214, 0.1079], ["Mo", 0.8372, 0.4874, 0.0485], ["Se", 0.501, 0.1539, 0.9861], ["Se", 0.4995, 0.1522, 0.1068], ["Mo", 0.0022, 0.8202, 0.0481], ["Se", 0.6695, 0.4853, 0.989], ["Se", 0.6673, 0.4853, 0.1086], ["Mo", 0.0019, 0.3219, 0.0475], ["Se", 0.6677, 0.9863, 0.9868], ["Se", 0.6688, 0.9888, 0.1073], ["O", 0.4262, 0.0734, 0.3822], ["O", 0.5505, 0.4823, 0.5784], ["O", 0.7386, 0.8387, 0.4518], ["Al", 0.0673, 0.6787, 0.7218], ["Al", 0.5763, 0.325, 0.3301], ["O", 0.6126, 0.1859, 0.7376], ["Al", 0.5497, 0.7462, 0.7775], ["O", 0.2505, 0.7543, 0.5347], ["O", 0.3167, 0.1706, 0.4481], ["O", 0.5762, 0.3931, 0.7663], ["Al", 0.5738, 0.8472, 0.3545], ["O", 0.2311, 0.5085, 0.7898], ["O", 0.4952, 0.7, 0.392], ["Al", 0.4993, 0.8094, 0.2636], ["O", 0.8059, 0.0159, 0.623], ["Al", 0.3274, 0.5394, 0.3908], ["O", 0.8989, 0.3533, 0.3993], ["Al", 0.4924, 0.399, 0.7122], ["O", 0.1024, 0.3644, 0.7087], ["O", 0.5489, 0.9269, 0.2162], ["O", 0.4838, 0.8275, 0.4681], ["Al", 0.9019, 0.6041, 0.481], ["Al", 0.508, 0.0344, 0.34], ["Al", 0.32, 0.2625, 0.3977], ["Al", 0.2583, 0.5352, 0.7259], ["O", 0.9751, 0.5153, 0.6932], ["Al", 0.1379, 0.5837, 0.5382], ["O", 0.1604, 0.3067, 0.6191], ["Al", 0.797, 0.1655, 0.3962], ["Ba", 0.3758, 0.8526, 0.6312], ["Al", 0.8247, 0.2837, 0.8272], ["Al", 0.6302, 0.4613, 0.6285], ["O", 0.6431, 0.8288, 0.2998], ["Al", 0.9216, 0.1146, 0.4587], ["O", 0.545, 0.3158, 0.6682], ["Al", 0.8113, 0.5751, 0.2755], ["O", 0.6915, 0.3263, 0.8312], ["O", 0.9374, 0.0068, 0.3034], ["Al", 0.3344, 0.8359, 0.4823], ["Al", 0.8608, 0.4827, 0.3772], ["O", 0.2996, 0.4847, 0.329], ["O", 0.9194, 0.5437, 0.3172], ["O", 0.6613, 0.6463, 0.8981], ["O", 0.0794, 0.8223, 0.6904], ["Al", 0.0758, 0.737, 0.8313], ["O", 0.6885, 0.3962, 0.3769], ["O", 0.6921, 0.9061, 0.7643], ["O", 0.6348, 0.1975, 0.1981], ["O", 0.6652, 0.4118, 0.2742], ["O", 0.1769, 0.0354, 0.7652], ["O", 0.6513, 0.0301, 0.3681], ["O", 0.4621, 0.3962, 0.8605], ["Al", 0.3581, 0.8204, 0.759], ["Al", 0.0142, 0.0469, 0.3603], ["O", 0.8949, 0.6849, 0.8624], ["Al", 0.0344, 0.9697, 0.8048], ["O", 0.7486, 0.5443, 0.5058], ["O", 0.4504, 0.8676, 0.3182], ["O", 0.7551, 0.7815, 0.5517], ["Al", 0.2808, 0.6294, 0.8381], ["O", 0.3162, 0.568, 0.6536], ["O", 0.1965, 0.5487, 0.42], ["O", 0.1764, 0.1974, 0.3556], ["Al", 0.2703, 0.0059, 0.8119], ["O", 0.3603, 0.5691, 0.878], ["O", 0.2341, 0.6879, 0.7208], ["O", 0.5868, 0.5509, 0.6755], ["O", 0.7964, 0.5113, 0.6191], ["O", 0.1162, 0.9159, 0.847], ["O", 0.9662, 0.7856, 0.484], ["Al", 0.7547, 0.1218, 0.6518], ["Ba", 0.1906, 0.3119, 0.8437], ["O", 0.9511, 0.0295, 0.5043], ["O", 0.3251, 0.3535, 0.712], ["O", 0.1113, 0.4765, 0.2538], ["O", 0.8093, 0.9362, 0.2175], ["Al", 0.1692, 0.262, 0.6809], ["O", 0.8427, 0.2974, 0.27], ["O", 0.3971, 0.652, 0.2427], ["O", 0.6441, 0.9697, 0.5467], ["O", 0.9642, 0.3508, 0.865], ["O", 0.4546, 0.0208, 0.4857], ["Al", 0.5162, 0.1498, 0.6825], ["O", 0.5668, 0.1749, 0.3024], ["Al", 0.1993, 0.4721, 0.6094], ["O", 0.7745, 0.8953, 0.8673], ["O", 0.4985, 0.9333, 0.7271], ["Ba", 0.8574, 0.8679, 0.6906], ["O", 0.9917, 0.0954, 0.8134], ["O", 0.4556, 0.6473, 0.7276], ["Al", 0.359, 0.0478, 0.439], ["Al", 0.5254, 0.3106, 0.8295], ["Al", 0.0536, 0.8151, 0.426], ["O", 0.9937, 0.6677, 0.777], ["Al", 0.504, 0.5618, 0.8656], ["Al", 0.8043, 0.8646, 0.2758], ["O", 0.4073, 0.1457, 0.8306], ["O", 0.3442, 0.4137, 0.4203], ["O", 0.8118, 0.1404, 0.7132], ["Al", 0.1831, 0.9986, 0.7014], ["Al", 0.9662, 0.4669, 0.2699], ["Al", 0.8152, 0.9951, 0.8122], ["O", 0.4219, 0.3148, 0.3409], ["Al", 0.0424, 0.4299, 0.4438], ["O", 0.9177, 0.1077, 0.3943], ["O", 0.8086, 0.7182, 0.2769], ["O", 0.8699, 0.2995, 0.643], ["O", 0.6063, 0.6602, 0.8149], ["O", 0.036, 0.9289, 0.3919], ["O", 0.227, 0.8689, 0.4427], ["O", 0.0698, 0.5272, 0.5991], ["Al", 0.5652, 0.7315, 0.4541], ["O", 0.8628, 0.3591, 0.7667], ["Al", 0.6008, 0.9973, 0.4897], ["Al", 0.2864, 0.325, 0.3136], ["O", 0.908, 0.551, 0.2277], ["O", 0.3434, 0.0443, 0.6809], ["O", 0.4246, 0.7663, 0.8076], ["Al", 0.6911, 0.8789, 0.5844], ["O", 0.0297, 0.2865, 0.4719], ["Al", 0.6607, 0.053, 0.7514], ["O", 0.9471, 0.627, 0.4164], ["Al", 0.2706, 0.5047, 0.2646], ["Al", 0.8569, 0.8545, 0.4963], ["O", 0.5775, 0.7725, 0.6288], ["Al", 0.6822, 0.2673, 0.2549], ["O", 0.7482, 0.1101, 0.8131], ["O", 0.258, 0.8587, 0.7934], ["Al", 0.4911, 0.6329, 0.6652], ["Al", 0.7014, 0.3443, 0.765], ["O", 0.5929, 0.091, 0.6416], ["O", 0.1485, 0.6502, 0.86], ["O", 0.5298, 0.6026, 0.4943], ["O", 0.0999, 0.0859, 0.6809], ["Ba", 0.9863, 0.1929, 0.2344], ["Ba", 0.3364, 0.3622, 0.5132], ["Ba", 0.9547, 0.2148, 0.5626], ["Al", 0.9345, 0.3359, 0.711], ["Al", 0.6497, 0.5998, 0.5337], ["O", 0.8691, 0.8441, 0.794], ["Al", 0.7741, 0.739, 0.8446], ["O", 0.2234, 0.4937, 0.5458], ["O", 0.2489, 0.338, 0.2539], ["O", 0.7558, 0.1119, 0.4595], ["O", 0.0046, 0.5229, 0.494], ["Al", 0.918, 0.4737, 0.6332], ["H", 0.4912, 0.8878, 0.1882], ["H", 0.7247, 0.9192, 0.2035], ["H", 0.9333, 0.5831, 0.1947], ["H", 0.5996, 0.1007, 0.1999], ["H", 0.0145, 0.4495, 0.8664], ["H", 0.6809, 0.6066, 0.9256], ["H", 0.8627, 0.6127, 0.8857], ["H", 0.7205, 0.8934, 0.8945]]}, "structure_after_r2scan": {"lattice_angstrom": [[11.46, 0.0, 0.0], [-5.73, 9.924, 0.0], [0.0, 0.0, 27.336]], "sites_fractional": [["Mo", 0.1589, 0.5874, 0.0468], ["Se", 0.8247, 0.2547, 0.9859], ["Se", 0.8239, 0.2534, 0.1079], ["Mo", 0.324, 0.9195, 0.0456], ["Se", 0.9918, 0.5881, 0.9863], ["Se", 0.9919, 0.5872, 0.1073], ["Mo", 0.1593, 0.0877, 0.047], ["Se", 0.8283, 0.7569, 0.9879], ["Se", 0.826, 0.7554, 0.1089], ["Mo", 0.3237, 0.4193, 0.048], ["Se", 0.9919, 0.0879, 0.9863], ["Se", 0.9929, 0.0888, 0.1076], ["Mo", 0.4901, 0.7533, 0.0472], ["Se", 0.1585, 0.4204, 0.9862], ["Se", 0.1574, 0.4208, 0.1083], ["Mo", 0.4912, 0.2542, 0.0466], ["Se", 0.1572, 0.9205, 0.9855], ["Se", 0.1604, 0.9216, 0.1078], ["Mo", 0.6591, 0.5886, 0.0479], ["Se", 0.3241, 0.2544, 0.9861], ["Se", 0.3257, 0.2531, 0.1083], ["Mo", 0.8256, 0.9215, 0.0476], ["Se", 0.4892, 0.5852, 0.9882], ["Se", 0.4912, 0.5876, 0.1088], ["Mo", 0.6578, 0.0879, 0.0465], ["Se", 0.3246, 0.7524, 0.9852], ["Se", 0.3245, 0.7549, 0.1076], ["Mo", 0.8245, 0.4205, 0.0471], ["Se", 0.4913, 0.0878, 0.9852], ["Se", 0.4887, 0.0852, 0.1062], ["Mo", 0.9929, 0.7554, 0.0476], ["Se", 0.659, 0.4223, 0.9862], ["Se", 0.6576, 0.4203, 0.1079], ["Mo", 0.9912, 0.2549, 0.0469], ["Se", 0.6579, 0.9197, 0.9864], ["Se", 0.658, 0.9212, 0.1071], ["O", 0.4342, 0.0917, 0.3818], ["O", 0.5511, 0.4965, 0.5778], ["O", 0.7442, 0.8555, 0.452], ["Al", 0.0655, 0.6904, 0.7228], ["Al", 0.5873, 0.3474, 0.3293], ["O", 0.6096, 0.1979, 0.7383], ["Al", 0.5471, 0.7577, 0.7782], ["O", 0.2553, 0.7725, 0.5352], ["O", 0.3243, 0.1898, 0.4473], ["O", 0.5696, 0.4021, 0.7663], ["Al", 0.5826, 0.8678, 0.3544], ["O", 0.2329, 0.519, 0.7914], ["O", 0.5021, 0.7203, 0.3918], ["Al", 0.5097, 0.8321, 0.2633], ["O", 0.8047, 0.0284, 0.6243], ["Al", 0.3354, 0.5589, 0.39], ["O", 0.9071, 0.3718, 0.3997], ["Al", 0.4891, 0.411, 0.7117], ["O", 0.0992, 0.3763, 0.7103], ["O", 0.5624, 0.954, 0.2171], ["O", 0.4897, 0.8449, 0.469], ["Al", 0.9077, 0.6231, 0.4806], ["Al", 0.5182, 0.0562, 0.3394], ["Al", 0.3302, 0.2824, 0.3967], ["Al", 0.2562, 0.5458, 0.7271], ["O", 0.9737, 0.5279, 0.6939], ["Al", 0.1412, 0.6018, 0.5388], ["O", 0.1504, 0.3173, 0.6194], ["Al", 0.8057, 0.1846, 0.3968], ["Ba", 0.3722, 0.8638, 0.6326], ["Al", 0.8204, 0.297, 0.8281], ["Al", 0.6284, 0.4748, 0.6284], ["O", 0.6529, 0.8504, 0.2996], ["Al", 0.9321, 0.1339, 0.4589], ["O", 0.543, 0.3283, 0.668], ["Al", 0.8227, 0.5966, 0.2761], ["O", 0.6875, 0.3404, 0.8317], ["O", 0.9471, 0.0292, 0.303], ["Al", 0.3411, 0.8553, 0.483], ["Al", 0.8712, 0.5023, 0.3769], ["O", 0.309, 0.5055, 0.328], ["O", 0.929, 0.5588, 0.3165], ["O", 0.6585, 0.647, 0.8978], ["O", 0.0788, 0.8351, 0.6922], ["Al", 0.0739, 0.7476, 0.8321], ["O", 0.6992, 0.4183, 0.376], ["O", 0.6895, 0.9184, 0.7662], ["O", 0.6244, 0.2221, 0.196], ["O", 0.6752, 0.4346, 0.2733], ["O", 0.1745, 0.0477, 0.7668], ["O", 0.6606, 0.0508, 0.3681], ["O", 0.452, 0.4038, 0.8598], ["Al", 0.3552, 0.8319, 0.7603], ["Al", 0.0242, 0.0685, 0.3598], ["O", 0.8939, 0.6942, 0.8634], ["Al", 0.0314, 0.9816, 0.8061], ["O", 0.7542, 0.5628, 0.5057], ["O", 0.4604, 0.8892, 0.3178], ["O", 0.7571, 0.7968, 0.5519], ["Al", 0.2801, 0.6408, 0.8394], ["O", 0.3131, 0.5799, 0.6543], ["O", 0.2044, 0.5665, 0.4198], ["O", 0.1864, 0.2184, 0.3546], ["Al", 0.2671, 0.0164, 0.8134], ["O", 0.3605, 0.5839, 0.8802], ["O", 0.232, 0.6986, 0.7222], ["O", 0.5845, 0.5633, 0.6754], ["O", 0.7945, 0.524, 0.62], ["O", 0.1122, 0.9264, 0.8482], ["O", 0.9719, 0.8045, 0.484], ["Al", 0.7522, 0.1335, 0.6531], ["Ba", 0.181, 0.3239, 0.8488], ["O", 0.9565, 0.047, 0.505], ["O", 0.3225, 0.3668, 0.7103], ["O", 0.12, 0.4936, 0.2531], ["O", 0.8184, 0.9504, 0.2167], ["Al", 0.1642, 0.2739, 0.6811], ["O", 0.8493, 0.3167, 0.2629], ["O", 0.4066, 0.6752, 0.2419], ["O", 0.6522, 0.989, 0.5466], ["O", 0.9596, 0.3677, 0.8662], ["O", 0.4626, 0.0398, 0.4854], ["Al", 0.5142, 0.1629, 0.6831], ["O", 0.5795, 0.1977, 0.3021], ["Al", 0.1961, 0.4845, 0.6098], ["O", 0.7713, 0.9025, 0.8689], ["O", 0.4961, 0.9444, 0.7286], ["Ba", 0.8543, 0.882, 0.692], ["O", 0.988, 0.1065, 0.8155], ["O", 0.4545, 0.6598, 0.7279], ["Al", 0.3666, 0.0668, 0.4386], ["Al", 0.5192, 0.3205, 0.8294], ["Al", 0.0608, 0.8355, 0.4262], ["O", 0.9912, 0.6765, 0.778], ["Al", 0.4999, 0.5708, 0.8657], ["Al", 0.8141, 0.8848, 0.2762], ["O", 0.4062, 0.154, 0.832], ["O", 0.3534, 0.4334, 0.419], ["O", 0.8084, 0.1513, 0.7143], ["Al", 0.1808, 0.0114, 0.7028], ["Al", 0.9744, 0.4853, 0.2674], ["Al", 0.8114, 0.0062, 0.8143], ["O", 0.4321, 0.3356, 0.3399], ["Al", 0.051, 0.4484, 0.444], ["O", 0.9277, 0.1285, 0.3944], ["O", 0.8204, 0.7396, 0.2798], ["O", 0.8667, 0.3122, 0.6443], ["O", 0.6035, 0.6712, 0.8155], ["O", 0.045, 0.9503, 0.3919], ["O", 0.2338, 0.8883, 0.4433], ["O", 0.0678, 0.5412, 0.5992], ["Al", 0.5709, 0.749, 0.4541], ["O", 0.8583, 0.3696, 0.7673], ["Al", 0.608, 0.0153, 0.4896], ["Al", 0.2967, 0.3461, 0.3126], ["O", 0.9229, 0.58, 0.2279], ["O", 0.3413, 0.0577, 0.6821], ["O", 0.4222, 0.7775, 0.8085], ["Al", 0.6914, 0.8927, 0.5848], ["O", 0.039, 0.3058, 0.4727], ["Al", 0.6578, 0.0651, 0.7528], ["O", 0.955, 0.6473, 0.416], ["Al", 0.2811, 0.526, 0.2636], ["Al", 0.8615, 0.872, 0.4969], ["O", 0.575, 0.785, 0.6285], ["Al", 0.6874, 0.289, 0.2524], ["O", 0.7453, 0.1227, 0.8148], ["O", 0.2542, 0.8689, 0.7948], ["Al", 0.4886, 0.6455, 0.6653], ["Al", 0.6977, 0.3567, 0.7653], ["O", 0.5901, 0.1022, 0.6425], ["O", 0.1462, 0.6598, 0.8606], ["O", 0.5332, 0.6192, 0.4941], ["O", 0.0967, 0.0978, 0.6823], ["Ba", 0.9983, 0.2111, 0.2324], ["Ba", 0.3352, 0.38, 0.5121], ["Ba", 0.9438, 0.2289, 0.5619], ["Al", 0.9314, 0.3483, 0.7118], ["Al", 0.652, 0.6147, 0.5334], ["O", 0.8668, 0.8553, 0.7949], ["Al", 0.7721, 0.7478, 0.8452], ["O", 0.2266, 0.5122, 0.5468], ["O", 0.2608, 0.36, 0.2527], ["O", 0.7647, 0.1305, 0.4599], ["O", 0.0106, 0.5414, 0.4934], ["Al", 0.9167, 0.4873, 0.634], ["H", 0.5075, 0.9146, 0.1885], ["H", 0.7345, 0.9398, 0.2045], ["H", 0.9301, 0.5918, 0.193], ["H", 0.5973, 0.127, 0.1976], ["H", 0.0121, 0.467, 0.8666], ["H", 0.6802, 0.5984, 0.9212], ["H", 0.8521, 0.604, 0.8764], ["H", 0.7205, 0.9014, 0.8972]]}, "definitions": "The barrier for holes is the channel's valence edge less the insulator's, and that for electrons is the insulator's conduction edge less the channel's. By our own rule, the glass's valence edge passes over one filled level for every 20 anions, which in oxides usually puts it 0.2 to 0.7 eV under the highest, and with nitrogen can put it further. Its conduction edge passes over up to as many empty levels that are spread over fewer than ten atoms.", "run_times": ["r²SCAN and HSE06 on the channel in our DFT code, 2 runs (3 to 12 atoms): 10 to 58 s each on 16 vCPUs (AMD EPYC).", "melt, quench and vibrations of the glass with PET-MAD, 6 runs (120 atoms): 1,122 to 2,583 s each on 4 vCPUs (AMD EPYC, Intel Xeon).", "r²SCAN relaxation of the glass in our DFT code, 6 runs (120 atoms): 113 to 193 s each on 16 vCPUs (AMD EPYC, Intel Xeon).", "levels of the glass in our DFT code, once with HSE06 and twice with dielectric-dependent PBE0, 6 runs (120 atoms): 149 to 321 s each on 16 vCPUs (AMD EPYC, Intel Xeon).", "melt and quench of the film with PET-MAD, 16 runs (154 atoms): 941 to 3,355 s each on 4 vCPUs (AMD EPYC, Intel Xeon).", "relaxation of the sheet on the film with PET-MAD and D3, 16 runs (190 atoms): 416 to 954 s each on 4 vCPUs (AMD EPYC, Intel Xeon).", "r²SCAN+rVV10 relaxation of the stack in our DFT code, 16 runs (190 atoms): 68 to 245 s each on 16 vCPUs (AMD EPYC, Intel Xeon)."]}